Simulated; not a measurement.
{"fragment": "SiIN(CH3)2", "formula": "SiC2H6NI", "face": "C54-TiSi₂(131)", "about": "Part of a network of reactions for the thermal atomic layer deposition of TiSi2 on itself. The slab was cut from the crystal at rev-vdW-DF2's lattice (a = 4.805, b = 8.267, c = 8.541 Å), and is 7.5 Å thick, with its lowest 50% of atoms held and Si and Ti outermost. In rev-vdW-DF2 its surface energy is 10% above that of the lowest face that was tried, (111), at chemical potentials midway between those of the film's equilibria with its two neighbouring solids. In rev-vdW-DF2's tests of this slab with Cl, CO and an adatom, a finer k-mesh than the energies' moved an energy of adsorption by up to 0.01 eV (0.8%), a wider cell (where the site was the same) by 0.008 eV (0.5%), and more held layers by 0.01 eV (0.7%), where the percentages are of those energies' mean size. By rev-vdW-DF2's static energies this ending would take up more Si even at the film's Si-poor limit, so a lone fragment here binds to a face that would probably be partly covered. The film is taken to be this form of the crystal, though it may grow in another, or be amorphous.", "method": "Plane-wave PAW DFT. rev-vdW-DF2 made the structures and vibrations, from starts that learned potentials proposed, and r²SCAN+rVV10, optB88-vdW and RPBE are single points on those structures. optB88-vdW is close kin to rev-vdW-DF2, so their agreement shows little, and RPBE has no dispersion, so it binds large fragments too weakly. A star marks what is adsorbed. Each fragment is alone in its cell on a clean face, where a film that grows is crowded and rough. Energies are electronic, with no zero-point energy unless they say so. The slab is Ti24Si48, with its lowest 36 atoms held, in a cell of 1.11 nm² by 25 Å, with a dipole correction. Its k-mesh is 2×2 shifted for structures and 3×3 shifted for energies, which are extrapolated from a Gaussian smearing of 0.2 eV. Each energy had a search for lower electronic states. rev-vdW-DF2's also tested for a magnet, and the other methods have spin only where it found one. Free molecules and solids were relaxed in rev-vdW-DF2 too, in cells and meshes of their own, and each method has one cutoff for them and the slab. Atoms count as bonded within 1.22 times the sum of their covalent radii plus 0.1 Å, and hollows of different stacking aren't told apart. Wavenumbers are with the slab held still, so by the reduced mass the stretch of a bond to one of its atoms is too low, by up to about half where that atom is much the lighter.", "search": "The learned potential PET-MAD relaxed 112 starts, which were made by docking it at random sites. It then tried 96 changes to the lowest. Another learned potential relaxed 144 more starts. DFT relaxed 6 of the proposed structures.", "known_errors": ["Against 9 binding energies of H, O and small molecules on Ru, Rh and Ir, derived from measurements, the mean absolute error was 0.33 eV (29% of the mean size) in rev-vdW-DF2, 0.49 (43%) in r²SCAN+rVV10, 0.33 (29%) in optB88-vdW and 0.29 (25%) in RPBE. In rev-vdW-DF2, all of them were too strong. RPBE's error is mostly that of NH₃ and two alkanes, which it binds too weakly or not at all. In rev-vdW-DF2, 7 differences between them of over 0.2 eV (0.61 on average) were 25% off, and 100% had the right sign. So rev-vdW-DF2 missed our pass mark (0.2 eV and 25%, with differences under 50% off and 85% right in sign). Trends between faces are barely tested. No measured case had a halogen, a precursor or a large ligand, or was on Mo or a compound.", "A random 75 early fragments were searched again, about three times as hard and from another seed. In rev-vdW-DF2 that found a state over 0.1 eV lower (3% of a mean formation energy) in 6 of them, by at most 0.8 eV. The larger ones among them had had about 50 to 65 starts on PET-MAD, where later ones have 112."], "first_starts_that_became_something_else_on_PET-MAD": {"SiN(CH3)2* + I*": 81, "N(CH3)2* + I* + Si*": 1}, "formation_energy_eV": {"reaction": "2 CH4(g) + NH3(g) + SiH4(g) + HI(g) → SiIN(CH3)2* + 5 H2(g)", "rev-vdW-DF2": -1.93, "r²SCAN+rVV10": -1.85, "optB88-vdW": -1.93, "RPBE": -0.11, "range": "1.82 eV, 125% of their mean size (0.08 eV without RPBE)", "signs": "agree"}, "in_rev-vdW-DF2": {"bonded": "N to 1 Ti; Si to 3 Si and 2 Ti; I to 1 Ti", "bonds_to_the_slab_Å": {"N5–Ti(s)": [2.42], "Si10–Si(s)": [2.34, 2.35, 2.46], "Si10–Ti(s)": [2.67, 2.78], "I11–Ti(s)": [2.72]}, "own_bonds_Å": {"C1–N5": 1.48, "N5–C6": 1.48, "N5–Si10": 1.8}, "bader_charge_e": -0.69, "bader_charges_e": {"C1": 0.3, "N5": -1.41, "C6": 0.3, "Si10": 0.52, "I11": -0.5}, "work_function_eV": {"clean": 4.38, "with_it": 4.21}, "d_band_centre_of_the_bonded_atoms_when_clean_eV": 0.95, "largest_move_of_a_slab_atom_Å": 0.21, "wavenumbers_cm-1": "29 34 78 112 116 158 190 211 245 249 283 353 364 409 604 907 1013 1076 1103 1129 1216 1390 1413 1415 1431 1433 1451 2911 2915 2974 2980 3013 3022", "poses_and_their_eV_above_it_on_the_structures_mesh": [["N to 1 Ti; Si to 3 Si and 2 Ti; I to 1 Ti", 0.0], ["N to 1 Ti; Si to 1 Si and 2 Ti", 0.84]], "structure_Å": "C1 0.00 0.00 2.97; H2 -0.56 -0.88 3.31; H3 -0.67 0.63 2.36; H4 0.33 0.58 3.85; N5 1.17 -0.44 2.17; C6 2.10 -1.19 3.02; H7 1.63 -2.14 3.33; H8 3.03 -1.42 2.48; H9 2.36 -0.61 3.93; Si10 1.81 0.75 0.97; I11 4.24 1.82 2.78; Ti(s) 0.68 -1.49 0.05; Si(s) 2.91 -0.45 -0.71; Si(s) -0.07 0.86 -0.62; Si(s) 1.65 2.88 -0.01; Ti(s) 4.29 1.61 0.07"}, "doubts": ["Some of these results are doubtful; see the notes after them."], "notes_on_the_results": {"doubts": ["It is 0.84 eV higher in rev-vdW-DF2 in the lowest pose found with no bond past the usual limit.", "In DFT 4 of its 6 starts didn't stay whole, and the lowest of those became SiN(CH3)2* + I*, so this minimum may be a high and short-lived one, whose energy is no guide to how strongly the face binds it."]}, "run_times": ["a search for a fragment's poses with the learned potential PET-MAD (83 atoms): 467 s on 16 vCPUs (Intel Xeon).", "relaxations with a learned potential, and not DFT (83 atoms): 31 s on one shared H100.", "rev-vdW-DF2 relaxation of a slab, 7 runs (72 to 83 atoms): 31 to 819 s each on 16 vCPUs (AMD EPYC, Intel Xeon).", "rev-vdW-DF2 single point on a slab, with a search for lower electronic states, 3 runs (72 to 83 atoms): 14 to 439 s each on 16 vCPUs (AMD EPYC).", "r²SCAN+rVV10 single point on a slab, with a search for lower electronic states, 2 runs (72 to 83 atoms): 104 to 124 s each on 16 vCPUs (AMD EPYC, Intel Xeon).", "optB88-vdW single point on a slab, with a search for lower electronic states, 2 runs (72 to 83 atoms): 31 to 51 s each on 16 vCPUs (AMD EPYC).", "RPBE single point on a slab, with a search for lower electronic states, 2 runs (72 to 83 atoms): 40 to 56 s each on 16 vCPUs (Intel Xeon).", "rev-vdW-DF2 force constants of an adsorbate by finite differences in the DFT code, 2 runs (83 atoms): 348 to 402 s each on 16 vCPUs (AMD EPYC)."]}